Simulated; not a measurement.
{"formula": "Ca3Tl", "space_group": "Fm-3m", "property": "surface energy and work function", "of": {"face": "(1 1 1)", "termination": "half a plane of Ca, with Ca at 1.16 Å and Tl at 2.32 Å beneath it as cut"}, "method": {"name": "r²SCAN on a slab", "program": "dft", "known_error": "In our r²SCAN tests, work functions were 0.2 eV too low on average and up to 0.7 (37 faces of 16 crystals), and five elements' mean surface energies within 21% of measurement; compounds' are untested."}, "notes": ["The surface stress is rough: in our test on one face of a metal, it went from 0.8 to 1.9 N/m with the mesh and the thickness.", "The cut leaves half of one plane on each side, and a face that ends in a whole plane can have very different values.", "The cut breaks 24.9 Ca–Ca (3.49 to 4.02 Å) and 17.8 Ca–Tl (3.49 to 4.02 Å) bonds per nm², for the two new faces together.", "The slab is bare and stoichiometric. A learned potential (PET-OMat) chose its cut and starting positions, from which r²SCAN relaxed it, with its middle held. A reconstruction may have been missed, and no other thickness was tried.", "The values leave out spin–orbit coupling.", "The remaining notes are on the crystal's structure and ground state.", "A real form can lie above another if it is made at high pressure or temperature. DFT can also misrank two forms, as r²SCAN puts rutile above anatase, and hcp Co above bcc."], "structure": {"cell": {"a": 8.05}, "sites": [["Ca", "4a", 0, 0, 0], ["Ca", "8c", 0.25, 0.25, 0.25], ["Tl", "4b", 0.5, 0.5, 0.5]], "relaxed_in": "r²SCAN", "starting_structure": "a calculated one from the Materials Project", "slab": {"atoms": 24, "thickness_A": 13.9, "surface_cell": {"a": 5.69, "b": 9.86, "gamma": 90.0}}}, "values": {"surface_energy_J_per_m2": 0.51, "work_function_eV": 2.8, "tensile_surface_stress_averaged_over_directions_N_per_m": 1.7, "outer_atoms_move_out_from_slab_middle_A": {"Ca": 0.77}}, "ground_state": {"method": "r²SCAN", "program": "dft", "energy_above_hull_meV_per_atom": 150, "magnetic_order": "none"}, "notes_on_the_results": {"notes": ["Another cut of this face gives 0.47 J/m², as the mean of its two sides.", "Another cut of this face gives 0.43 J/m², as the mean of its two sides.", "The remaining notes are on the crystal's structure and ground state.", "Another structure of this formula, one from OQMD in space group P6_3cm, lies 136 meV per atom below the crystal."]}, "run_times": {"this_property": ["The learned potential PET-OMat, first guess at the structure, which DFT may not use (4 atoms): 8 s on 4 vCPUs (Intel Xeon).", "The learned potential PET-OMat, screening and relaxations of candidate slabs, 3 runs (at most 112 atoms): from 34 s (1 face) to 3.5 min (9 faces) on 16 vCPUs, summing to 5.0 min.", "r²SCAN relaxation in a fixed cell, 5 runs (cell with vacuum): from 14 s (12 atoms, 49 k-points, 5 steps) to 78 s (24 atoms, 28 k-points, 6 steps) on 16 vCPUs, summing to 3.5 min.", "r²SCAN single point, 5 runs: from 16 s (20 atoms, 70 k-points, cell with vacuum) to 63 s (24 atoms, 60 k-points, cell with vacuum) on 16 vCPUs, summing to 3.2 min.", "r²SCAN single point, 4 runs: from 65 s (8 atoms, 833 k-points) to 2.0 min (4 atoms, 1,610 k-points) on 4 vCPUs (Intel Xeon), summing to 5.5 min.", "Together these used 3.5 vCPU-hours.", "These runs were for 5 cuts of its faces together."]}}